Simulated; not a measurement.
{"formula": "Mn2GeO4", "space_group": "Imma", "property": "magnetic ordering temperature, exchange couplings and magnons", "method": {"name": "r²SCAN linear response, with a classical Monte Carlo", "program": "The DFT code and UppASD 6.0.2"}, "notes": ["These values belong to the calculated collinear order, which may well not be the real one, and another order would have others.", "The spins are turned slightly, with all the electrons free to relax, and the energy is mapped on E = −Σ J e·e over pairs of unit vectors, so a positive J favours parallel spins.", "The response leaves out the U with which the crystal was relaxed.", "The model leaves out anisotropy, which can hold a collinear order against a small gain.", "The Curie–Weiss temperature is much rougher than an ordering temperature, and can have the wrong sign where couplings compete.", "A coupling's neighbours are the number of such pairs that an atom of its first site has, on average.", "With the same couplings, quantum spins S would have mean-field and Curie–Weiss temperatures (S + 1)/S times as large as these classical ones.", "An element's sites are numbered as they come in the structure.", "The remaining notes are on the crystal's structure and ground state.", "The measured crystal that matches it was made under high pressure, and may be only metastable at normal pressure.", "In our tests on oxides of divalent Mn or Ni, the gap in r²SCAN with a U was mostly too narrow, by up to 1.8 eV.", "r²SCAN+U can choose the wrong magnetic order, or give one to a crystal that really has none."], "caution": "Some of these results are doubtful; see the notes after them.", "values": {"curie_temperature_K": null, "mean_field_temperature_K": null, "curie_weiss_temperature_K": -388, "model_keeps_the_order": false, "magnon_bandwidth_meV": null, "mean_spins_with_what_they_induce_μB": {"Mn1": 4.96, "Mn2": 4.97, "Mn3": 4.94}, "chief_couplings": [{"pair": "Mn3–Mn3", "distance_Å": 2.94, "neighbours": 1, "spins": "opposed", "J_meV": -28.6}, {"pair": "Mn3–Mn3", "distance_Å": 3.02, "neighbours": 2, "spins": "opposed", "J_meV": -17.1}, {"pair": "Mn3–Mn3", "distance_Å": 4.21, "neighbours": 2, "spins": "parallel", "J_meV": -13.8}, {"pair": "Mn1–Mn2", "distance_Å": 3.04, "neighbours": 2, "spins": "opposed", "J_meV": -11.7}, {"pair": "Mn1–Mn3", "distance_Å": 3.08, "neighbours": 4, "spins": "half opposed", "J_meV": -12.7}, {"pair": "Mn2–Mn3", "distance_Å": 3.25, "neighbours": 4, "spins": "half opposed", "J_meV": -2.6}]}, "measured": ["Measured on Mn2GeO4 (orthorhombic, Pnma): Curie-Weiss temperature -162 K."], "structure": {"cell": {"a": 6.037, "b": 12.107, "c": 8.774}, "sites": [["Mn", "4a", 0, 0, 0], ["Mn", "4e", 0, 0.25, 0.0316], ["Mn", "8g", 0.25, 0.6285, 0.25], ["Ge", "8h", 0, 0.1192, 0.3836], ["O", "4e", 0, 0.25, 0.2801], ["O", "4e", 0, 0.25, 0.786], ["O", "8h", 0, 0.0084, 0.2537], ["O", "16j", 0.2415, 0.1233, 0.4959]], "relaxed_in": "r²SCAN+U (U = 1.7 eV on Mn)", "starting_structure": "a measured one from the Crystallography Open Database"}, "ground_state": {"method": "r²SCAN+U", "program": "dft", "energy_above_hull_meV_per_atom": 0, "magnetic_order": "ferrimagnetic", "kind_of_order_is_decided_in_this_method": null}, "notes_on_the_results": {"notes": ["In this calculation it is an insulator.", "All of one atom's couplings add up to: Mn1 +31.1, Mn2 +28.2, Mn3 +41.5 meV. In such a sum each counts as positive where it favours this order. The model fades them out between 7 and 14 Å, and each sum is of the faded ones, though the chief couplings are given whole. Pairs that the crystal's symmetry relates have different couplings in this order, which no Heisenberg model on a rigid lattice would give. The couplings are therefore averaged, and then add up to: Mn1 +27.4, Mn2 +27.8, Mn3 +39.4 meV. In the model, parallel spins lie 67 meV per spin above this order, with the structure held.", "Cooled in UppASD, the model ends in a spiral or canted state, 2.9 meV per spin below this order. That gain is 14.6% of the cooled state's energy. In that state the Mn3–Mn3 pairs at 3.02 Å that are opposed in this order have a mean cosine of +0.50, and the Mn1–Mn3 pairs at 3.08 Å that are parallel in this order have a mean cosine of −0.76. That is for the averaged couplings. With those that were calculated, a small turn lowers this order's energy markedly, so a canted state or another order may lie lower.", "In a classical Monte Carlo (UppASD) the cooled state orders at 29 K, against 179 K in mean field. Since that state isn't the collinear order that was calculated, neither of its temperatures is given as a value. Couplings from small turns may not hold so far from the calculated order, so they suggest only that turning some spins would lower it.", "The response is on a k-mesh of 128 points, with a smearing of 0.05 eV.", "For Cr, Mn, Fe and Ni, r²SCAN's couplings are usually too strong (judging by Alaei et al., arXiv:2504.15764). Classical spins order too low, which partly hides that in the temperature.", "The remaining notes are on the crystal's structure and ground state.", "Whether the kind of order is decided isn't given, since it didn't pass our checks.", "Its opposed Mn moments are equal, as in an antiferromagnet, and it counts as ferrimagnetic only because no symmetry relates their sites.", "In rougher runs, whose k-points may differ, another magnetic order has nearly the lowest one's energy, and a gap in r²SCAN+U that is about 0.5 eV wider.", "In its magnetic order, a distortion shifts atoms by up to 0.02 Å, which is averaged out in the structure that is given."]}, "run_times": {"this_property": ["r²SCAN single point (28 atoms, 45 k-points, spin-polarised, light settings): 40 s on 4 vCPUs (AMD EPYC).", "r²SCAN single point with exchange couplings (28 atoms, 128 k-points, spin-polarised): 27 min on 16 vCPUs (Intel Xeon).", "UppASD, classical Heisenberg Monte Carlo temperature scan with the model's ground state (8 spins and 1,150 couplings per cell, supercells of some thousands of spins): 3.3 min on 2 vCPUs (AMD EPYC).", "Together these used 7.3 vCPU-hours."]}}